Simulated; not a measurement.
{"formula": "Hf2Co", "space_group": "C2/m", "property": "orbital make-up of the electronic states", "method": {"name": "r²SCAN, with Löwdin's projections of the states", "program": "our DFT code", "known_error": "In our tests on 61 crystals, our DFT code and VASP agreed within 0.05 eV on a centre and 1 point on a share nine times in ten, but another choice of orbitals often changes a share by 10 to 60% of itself, and typically moves a centre by 0.1 eV, or by 0.3 for an early metal's d and 0.7 for a metal's p."}, "notes": ["Our DFT code projects the states on free atoms' orbitals, made orthogonal by Löwdin's method, and our own script averages over energy, so counts and shares are approximate.", "A shell's centre is the mean energy of the middle 80% of its filled states, over all its element's atoms, and its marks are the means around their 10% and 90% points. Its count includes its share of the bonds, so a formally empty shell has one too.", "Energies are from the Fermi level, and states are counted down to −12 eV, or −17 for Hf 5d. A shell may have gaps between its marks, so its centre is a mean and needn't be a level. Weight in a distant band can pull a mark far out, and the centre too.", "Densities of states are of both spins, and are converged to about 5%, except beside narrow peaks and in dips. Those at the Fermi level are averaged over about 0.1 eV, so beside a steep edge they take in its tail.", "The rest of the states lies in shells that aren't named, such as most elements' outer s, or in no orbital, as between the atoms. Most metals' empty p shells aren't projected on, so their neighbours' counts and shares take in part of that weight.", "These states are calculated without spin–orbit coupling, which would split Hf 5d.", "The remaining notes are on the crystal's structure and ground state.", "r²SCAN puts the magnetic metals Cr, Fe and Co too low in energy beside many of their compounds, so one that has been made can seem unstable, most of all where that element is among its competing phases."], "values": {"filled_shells": {"Hf 5d": {"electrons_per_atom": 3.1, "centre_eV": -2.1, "lower_mark_eV": -4.0, "upper_mark_eV": -0.4}, "Co 3d": {"electrons_per_atom": 7.9, "centre_eV": -2.06, "lower_mark_eV": -3.2, "upper_mark_eV": -0.9}}, "states_at_the_fermi_level_per_eV_per_atom": 0.72, "mean_states_per_eV_per_atom_in_ranges_from_the_fermi_level": {"−1.5 to 0 eV": 0.99, "−0.3 to 0 eV": 0.81, "0 to 0.3 eV": 0.85, "0 to 1.5 eV": 0.97}, "shares_at_the_fermi_level_percent": {"Hf 5d": 60, "Co 3d": 23, "the rest": 17}, "states_at_the_fermi_level_per_eV_per_atom_of_its_element": {"Hf 5d": 0.65, "Co 3d": 0.51}}, "structure": {"cell": {"a": 11.076, "b": 3.29, "c": 7.285, "beta": 125.49}, "sites": [["Hf", "4i", 0.0934, 0, 0.3812], ["Hf", "4i", 0.3378, 0, 0.9284], ["Co", "4i", 0.365, 0, 0.3169]], "relaxed_in": "r²SCAN", "starting_structure": "a calculated one from the Alexandria database"}, "ground_state": {"method": "r²SCAN", "program": "our DFT code", "energy_above_hull_meV_per_atom": 86, "magnetic_order": "none"}, "notes_on_the_results": {"notes": ["Within 1.5 eV of the Fermi level the density of states, per eV and atom and averaged over about 0.1 eV, is highest (1.51) at the lower end of that range. Within 1.5 eV of the Fermi level it is lowest (0.72) at the Fermi level.", "The remaining notes are on the crystal's structure and ground state.", "Another structure of this formula, one built by analogy in space group I4/mcm, lies 15 meV per atom below the crystal."]}, "run_times": {"this_property": ["Our DFT code, r²SCAN single point with density of states (6 atoms, 12×12×12 k-mesh, 22×22×22 k-mesh for the density of states): 3.0 min on 16 vCPUs (Intel Xeon)."]}}